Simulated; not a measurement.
{"formula": "Ba4Ag4Si2Te9", "space_group": "Pbam", "property": "band gap under pressure", "method": {"name": "r²SCAN+rVV10, from cells of slightly less and more volume with the shape and atoms relaxed, at 0 K", "program": "dft", "known_error": "In our tests of r²SCAN on nine mostly stiff crystals without moments, the gap's dE/d ln V was on average 1.0 eV from the measured one and its dE/dP 7 meV per GPa, though a soft crystal's error per GPa can be many times that."}, "notes": ["The slopes leave out spin–orbit coupling, which can change them.", "The remaining notes are on the crystal's structure and ground state.", "r²SCAN+rVV10 puts Cu's and Ag's filled d levels too high, so such a compound's gap is typically 0.6 to 1.1 eV too narrow, and can close."], "caution": "Some of these results are doubtful; see the notes after them.", "structure": {"cell": {"a": 8.658, "b": 13.598, "c": 10.249}, "sites": [["Ag", "4e", 0, 0, 0.1386], ["Ag", "4g", 0.2333, 0.1212, 0], ["Ba", "8i", 0.1186, 0.3246, 0.2407], ["Si", "4h", 0.078, 0.07, 0.5], ["Te", "2c", 0, 0.5, 0], ["Te", "4g", 0.0835, 0.8129, 0], ["Te", "4h", 0.0979, 0.785, 0.5], ["Te", "8i", 0.2448, 0.0632, 0.298]], "relaxed_in": "r²SCAN+rVV10", "starting_structure": "a calculated one from the Open Quantum Materials Database"}, "values": {"gap_slope_with_pressure_meV_per_GPa": 5.9, "gap_slope_with_log_volume_eV": -0.23, "least_direct_gap_slope_with_log_volume_eV": 0.2, "hydrostatic_bulk_modulus_GPa": 39.0}, "ground_state": {"method": "r²SCAN+rVV10", "program": "dft", "energy_above_hull_meV_per_atom": 0, "band_gap_eV": 0.62, "band_gap_with_spin_orbit_eV": 0.6, "magnetic_order": "none"}, "notes_on_the_results": {"notes": ["With 2% less and more volume (steps of 0.02 in ln V), and the shape and atoms relaxed, the pressure changes by +0.82 and −0.74 GPa, which is a bulk modulus of 39.0 GPa. Each 1% of volume changes a by 0.33%, b by 0.37% and c by 0.30%.", "The r²SCAN+rVV10 gap changes by +6 meV when squeezed and by −4 meV when stretched, so dE/d ln V is −0.23 eV and dE/dP is 5.9 meV per GPa.", "The least direct gap changes by −3 meV when squeezed and by +5 meV when stretched, so its dE/d ln V is 0.20 eV and its dE/dP is −5.1 meV per GPa.", "A slope of under 1 eV in the volume is within the method's error, so even its sign is unsure."]}, "run_times": {"this_property": ["r²SCAN+rVV10 relaxation in a fixed cell, 6 runs (38 atoms, 36 k-points): from 51 s (3 steps) to 87 s (5 steps) on 16 vCPUs (AMD EPYC), summing to 6.5 min.", "r²SCAN+rVV10 single point with band energies, 3 runs (38 atoms, 24 k-points): from 44 s to 49 s (both of those: bands at 23 k-points) on 16 vCPUs (AMD EPYC), summing to 2.3 min.", "Together these used 2.4 vCPU-hours."]}}